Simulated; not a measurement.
{"formula": "CaMg3Zn8", "space_group": "P3m1", "property": "optical response and colour of a metal", "method": {"name": "r²SCAN", "program": "dft", "known_error": "In our tests on 21 metals, its reflectance near 633 nm missed the measured one by 4 percentage points in the median, but by 19 to 28 in copper, TiN and AuAl₂, and in an earlier test by 38 in VN."}, "notes": ["The spectrum is that of independent particles, without local fields or spin–orbit coupling. The free electrons' damping isn't calculated, but taken as 0.1 eV. The transitions between bands are smeared by 0.1 eV, and their lifetimes, which would smooth peaks and dips, are left out.", "A reflectance is a flat surface's at normal incidence, and the colour is that of its mirror reflection in daylight. They and ε are means over polarisations. The film is free-standing and has that mean ε, and the sunlight is AM1.5G. The sphere is far smaller than the wavelength, and a value for a range is a mean over photon energy.", "The lowest plasmon is taken as the first energy at which ε₁ rises through zero with an ε₂ under 2, or under 5 if that zero is sharp. The strongest peak of energy loss can lie far higher. Over 8 eV ε₁ often grazes zero, so the plasmon can be many eV wide, and another zero could have counted. Its energy hasn't been tested against measurement."], "values": {"unscreened_plasma_energy_of_free_electrons_eV": 4.79, "least_unscreened_plasma_energy_over_polarisations_eV": 4.55, "polarisation_of_plasmon_and_onset": "none, as they are those of the mean ε", "lowest_plasmon_eV": 11.98, "interband_onset_eV": null, "reflectance_percent": {"450 nm": 75, "550 nm": 75, "633 nm": 75, "650 nm": 75}, "permittivity_at_633_nm": {"ε1": -22, "ε2": 30}, "interband_ε2": {"0.5 eV": 127, "0.75 eV": 96, "1 eV": 58, "1.25 eV": 52, "1.5 eV": 42, "2 eV": 28, "3 eV": 11, "5 eV": 2.6}, "plasmonic_quality_−ε1/ε2_at_633_nm": 0.72, "colour_CIELAB": {"L*": 89, "a*": 0, "b*": 0, "C*": 0}, "sunlight_absorbed_by_an_opaque_piece_percent": 25, "daylight_through_a_10_nm_film_percent": 14, "width_of_hyperbolic_range_eV": 0.0, "absorption_of_a_small_sphere_in_water_um2_per_um3": {"400 to 700 nm": 9.1, "700 to 1350 nm": 2.7}, "mean_interband_ε2_from_800_to_2500_nm": 72}, "structure": {"cell": {"a": 5.22, "c": 8.592}, "sites": [["Ca", "1a", 0, 0, 0], ["Mg", "1a", 0, 0, 0.3785], ["Mg", "1b", "1/3", "2/3", 0.4986], ["Mg", "1b", "1/3", "2/3", 0.8661], ["Zn", "1c", "2/3", "1/3", 0.4419], ["Zn", "1c", "2/3", "1/3", 0.9387], ["Zn", "3d", 0.4976, 0.5024, 0.1952], ["Zn", "3d", 0.836, 0.164, 0.6833]], "relaxed_in": "r²SCAN", "starting_structure": "a calculated one from the Alexandria database"}, "ground_state": {"method": "r²SCAN", "program": "dft", "energy_above_hull_meV_per_atom": 20, "magnetic_order": "none"}, "notes_on_the_results": {"notes": ["The free electrons' plasma energy is 4.79 eV (4.9 across c and 4.5 along c). With the transitions between bands, the lowest plasmon lies at 11.98 eV, where the mean ε₁ rises through zero and ε₂, with the free electrons' part, is 0.46.", "The mean ε₂ of the transitions between bands is already over 1 at 0.3 eV, the lowest energy that is looked at, so no onset is given. A clear window, in which it stays under 1 just above the plasmon, is looked for only where the plasmon lies under 5 eV.", "At 633 nm, depending on the polarisation, it reflects 77% across c and 70% along c, a contrast of 7 points.", "The absorption of a small sphere of it in water has no strong, clear peak between 0.5 and 5 eV, but rises to 129 μm² per μm³ by 5 eV. The sphere's plasmon needs ε₁ near −3.5 and a small ε₂."]}, "run_times": {"this_property": ["r²SCAN single point with independent-particle optics (12 atoms, 375 k-points, 136 bands, k·p interpolation between the k-points): 2.0 min on 4 vCPUs (AMD EPYC)."]}}